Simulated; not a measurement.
{"formula": "Hf3N4", "space_group": "I-43d", "property": "the elastic constants, and the bulk, shear and Young's moduli, in a hybrid", "method": {"name": "small strains in a hybrid, starting from the crystal as relaxed in PBE0", "program": "dft", "run_in": "PBE0", "as_run": ["The DFT code strained the relaxed crystal in PBE0. Its stresses are corrected for a coarse k-mesh by runs of r²SCAN."], "in_general": "The crystal is strained slightly along each independent direction, in the hybrid that relaxed it and its own magnetic order. Each cell's atoms are relaxed on a coarse k-mesh, and r²SCAN's change of stress on a fine one corrects for that, except in a magnetic or correlated insulator, or where a strain nearly closes r²SCAN's gap. The moduli are Hill's means at 0 K. The DFT code relaxes the crystal and each strained cell's atoms, and gives the stresses. Our own scripts combine them and fit the constants."}, "notes": ["The DFT code strained the relaxed crystal in PBE0. Its stresses are corrected for a coarse k-mesh by runs of r²SCAN."], "structure": {"cell": {"a": 6.696}, "sites": [["Hf", "12a", 0.375, 0, 0.25], ["N", "16c", 0.066, 0.066, 0.066]], "relaxed_in": "PBE0", "starting_structure": "a measured one from the Crystallography Open Database"}, "values": {"bulk_modulus_in_GPa": 227, "shear_modulus_in_GPa": 131, "Young's_modulus_in_GPa": 329}, "notes_on_the_results": {"notes": ["Elastic constants in GPa (atoms relaxed under strains of about 1%): C₁₁ = 425, C₁₂ = 129, C₄₄ = 121.", "A polycrystal, by Hill's mean: bulk modulus 227 GPa, shear modulus 131 GPa, Young's modulus 329 GPa, Poisson's ratio 0.26.", "Held at the hybrid's lattice and not its own, and with its atoms relaxed, r²SCAN gives a bulk modulus of 226 GPa and a shear modulus of 123 GPa."]}, "run_times": {"this_calculation": ["r²SCAN relaxation in a fixed cell for the elastic constants (14 atoms, 5×5×5 k-mesh, 3 steps): 12 s on 4 vCPUs (Intel Xeon).", "r²SCAN relaxation in a fixed cell for the elastic constants, 2 runs (14 atoms, 5×5×5 k-mesh, 5 steps): 13 to 20 s each on 16 vCPUs (AMD EPYC).", "PBE0 relaxation in a fixed cell for the elastic constants, 2 runs (14 atoms, 32 k-points, 3 steps): 30 to 73 s each on 16 vCPUs (Intel Xeon).", "r²SCAN single point for the elastic constants, 4 runs (14 atoms): from 6 s (32 k-points) to 11 s (5×5×5 k-mesh) on 4 vCPUs (Intel Xeon), summing to 34 s.", "Together these used 39 vCPU-minutes."]}}